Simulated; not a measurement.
{"material": "amorphous La₀.₉Hf₀.₁O₀.₉₄N₀.₄ on 4H-SiC", "family": "amorphous insulators on GaN and silicon carbide", "design": {"channel": "4H-SiC", "host": "La", "guest": "Hf", "share": 0.1, "nitrogen": 0.3}, "what": "one periodic stack of amorphous La₀.₉Hf₀.₁O₀.₉₄N₀.₄ and 4H-SiC(0001), with two interfaces", "formula": "Hf4La35C120H24N19O44Si120", "method": "Quenched from the melt with the learned potential PET-MAD, and partly relaxed in r²SCAN with the channel's inner planes held. The barriers use this stack's line-up, HSE06 edges for the channel, and dielectric-dependent PBE0 edges for the vibrating glass. The channel is two mirrored halves, whose backs are capped with hydrogen and face each other across a gap.", "check_against_measurements": {"summary": "Barriers for holes were compared with 18 photoemission values from three groups, mostly of simple oxides on GaN. A change of insulator within one group's values was 0.63 eV off, against 1.03 eV for predicting no change, but among the metal oxides alone it was hardly better than predicting no change. Barriers for electrons failed the same check (1.6 eV off, no better than no change), and oxynitrides, the interface's own dipole and the other properties are unchecked.", "properties": {"barrier for holes": {"bar": "missed, with an error in a change of 0.63 eV, where 0.5 was allowed and predicting no change gives 1.03", "least_change_taken_as_resolved": "0.65 eV"}}, "failed": {"barrier for electrons": "an error in a change of 1.63 eV, against a bar of 0.50 and 1.60 for predicting no change"}}, "known_limit": "Against 12 measured cases on GaN and SiC, ten of this method's conduction edges were within about 0.8 eV, as often high as low. MgO's was about 3 eV too low, and that of an oxide of Al and Ti 1.5 eV too high. So a change in the barrier for electrons between insulators was no better than predicting none.", "caveats": ["By our own rule, a cell is partly crystallised if its cations' strongest Bragg peak is over half a perfect crystal's. Glassy ones have 0.15 to 0.4 of it, and some lie between.", "The hybrid's gaps of these glasses can miss those of real films by about 2 eV either way. Silica's is 9.9 eV against a measured 8.9 (Afanas'ev and Stesmans, 2000), and MgO's barriers on GaN are 2.3 eV for holes and 0.1 for electrons, against a measured 1.2 and 2.8 (Supardan and colleagues, 2019)."], "quench_ps": 13.8, "partly_crystallised": false, "strongest_bragg_peak_of_the_cations": 0.368, "barriers_ev": {"electrons": -0.451, "holes": 0.397}, "r2scan_gap_at_one_k_point_ev": 1.655, "largest_force_left_ev_angstrom": 0.105, "structure_from_learned_potential": {"lattice_angstrom": [[9.228, 5.328, 0.0], [-9.228, 5.328, 0.0], [0.0, 0.0, 48.843]], "sites_fractional": [["Si", 0.9906, 0.4931, 0.5608], ["Si", 0.1577, 0.8256, 0.5654], ["Si", 0.0011, 0.0026, 0.5616], ["Si", 0.1697, 0.3365, 0.5623], ["Si", 0.3318, 0.6676, 0.5631], ["Si", 0.3306, 0.1661, 0.5624], ["Si", 0.5008, 0.5085, 0.5603], ["Si", 0.6747, 0.8359, 0.5613], ["Si", 0.4993, 0.0018, 0.5628], ["Si", 0.6591, 0.3405, 0.5612], ["Si", 0.8324, 0.6668, 0.5566], ["Si", 0.8341, 0.1658, 0.5619], ["C", 0.1623, 0.6638, 0.5497], ["C", 0.3291, 0.9966, 0.5502], ["C", 0.1669, 0.1683, 0.5487], ["C", 0.3322, 0.5036, 0.5483], ["C", 0.5023, 0.8349, 0.5499], ["C", 0.4932, 0.3351, 0.548], ["C", 0.6675, 0.6692, 0.5467], ["C", 0.8354, 0.0021, 0.5478], ["C", 0.666, 0.1709, 0.5498], ["C", 0.8293, 0.4992, 0.5469], ["C", 0.0006, 0.8354, 0.5484], ["C", 0.0001, 0.3316, 0.5485], ["Si", 0.1664, 0.6666, 0.5105], ["Si", 0.3321, 0.9988, 0.5107], ["Si", 0.1669, 0.1672, 0.51], ["Si", 0.3325, 0.5005, 0.5098], ["Si", 0.5002, 0.8337, 0.5104], ["Si", 0.4981, 0.333, 0.5096], ["Si", 0.6667, 0.6672, 0.5086], ["Si", 0.8338, 0.0006, 0.5095], ["Si", 0.6663, 0.1673, 0.5103], ["Si", 0.8326, 0.4996, 0.5087], ["Si", 0.0009, 0.834, 0.5096], ["Si", 0.0004, 0.3328, 0.5098], ["C", 0.1667, 0.5, 0.4967], ["C", 0.3333, 0.8333, 0.4967], ["C", 0.1667, 1.0, 0.4967], ["C", 0.3333, 0.3333, 0.4967], ["C", 0.5, 0.6667, 0.4967], ["C", 0.5, 0.1667, 0.4967], ["C", 0.6667, 0.5, 0.4967], ["C", 0.8333, 0.8333, 0.4967], ["C", 0.6667, 1.0, 0.4967], ["C", 0.8333, 0.3333, 0.4967], ["C", 0.0, 0.6667, 0.4967], ["C", 0.0, 0.1667, 0.4967], ["Si", 0.1667, 0.5, 0.458], ["Si", 0.3333, 0.8333, 0.458], ["Si", 0.1667, 1.0, 0.458], ["Si", 0.3333, 0.3333, 0.458], ["Si", 0.5, 0.6667, 0.458], ["Si", 0.5, 0.1667, 0.458], ["Si", 0.6667, 0.5, 0.458], ["Si", 0.8333, 0.8333, 0.458], ["Si", 0.6667, 1.0, 0.458], ["Si", 0.8333, 0.3333, 0.458], ["Si", 0.0, 0.6667, 0.458], ["Si", 0.0, 0.1667, 0.458], ["C", 0.1667, 0.6667, 0.4451], ["C", 0.3333, 0.0, 0.4451], ["C", 0.1667, 0.1667, 0.4451], ["C", 0.3333, 0.5, 0.4451], ["C", 0.5, 0.8333, 0.4451], ["C", 0.5, 0.3333, 0.4451], ["C", 0.6667, 0.6667, 0.4451], ["C", 0.8333, 0.0, 0.4451], ["C", 0.6667, 0.1667, 0.4451], ["C", 0.8333, 0.5, 0.4451], ["C", 0.0, 0.8333, 0.4451], ["C", 0.0, 0.3333, 0.4451], ["Si", 0.1667, 0.6667, 0.4064], ["Si", 0.3333, 0.0, 0.4064], ["Si", 0.1667, 0.1667, 0.4064], ["Si", 0.3333, 0.5, 0.4064], ["Si", 0.5, 0.8333, 0.4064], ["Si", 0.5, 0.3333, 0.4064], ["Si", 0.6667, 0.6667, 0.4064], ["Si", 0.8333, 0.0, 0.4064], ["Si", 0.6667, 0.1667, 0.4064], ["Si", 0.8333, 0.5, 0.4064], ["Si", 0.0, 0.8333, 0.4064], ["Si", 0.0, 0.3333, 0.4064], ["C", 1.0, 0.5, 0.3936], ["C", 0.1667, 0.8333, 0.3936], ["C", 0.0, 0.0, 0.3936], ["C", 0.1667, 0.3333, 0.3936], ["C", 0.3333, 0.6667, 0.3936], ["C", 0.3333, 0.1667, 0.3936], ["C", 0.5, 0.5, 0.3936], ["C", 0.6667, 0.8333, 0.3936], ["C", 0.5, 1.0, 0.3936], ["C", 0.6667, 0.3333, 0.3936], ["C", 0.8333, 0.6667, 0.3936], ["C", 0.8333, 0.1667, 0.3936], ["Si", 1.0, 0.5, 0.3549], ["Si", 0.1667, 0.8333, 0.3549], ["Si", 0.0, 0.0, 0.3549], ["Si", 0.1667, 0.3333, 0.3549], ["Si", 0.3333, 0.6667, 0.3549], ["Si", 0.3333, 0.1667, 0.3549], ["Si", 0.5, 0.5, 0.3549], ["Si", 0.6667, 0.8333, 0.3549], ["Si", 0.5, 1.0, 0.3549], ["Si", 0.6667, 0.3333, 0.3549], ["Si", 0.8333, 0.6667, 0.3549], ["Si", 0.8333, 0.1667, 0.3549], ["C", 0.1667, 0.6667, 0.342], ["C", 0.3333, 0.0, 0.342], ["C", 0.1667, 0.1667, 0.342], ["C", 0.3333, 0.5, 0.342], ["C", 0.5, 0.8333, 0.342], ["C", 0.5, 0.3333, 0.342], ["C", 0.6667, 0.6667, 0.342], ["C", 0.8333, 0.0, 0.342], ["C", 0.6667, 0.1667, 0.342], ["C", 0.8333, 0.5, 0.342], ["C", 0.0, 0.8333, 0.342], ["C", 0.0, 0.3333, 0.342], ["H", 0.1667, 0.6667, 0.3201], ["H", 0.3333, 0.0, 0.3201], ["H", 0.1667, 0.1667, 0.3201], ["H", 0.3333, 0.5, 0.3201], ["H", 0.5, 0.8333, 0.3201], ["H", 0.5, 0.3333, 0.3201], ["H", 0.6667, 0.6667, 0.3201], ["H", 0.8333, 0.0, 0.3201], ["H", 0.6667, 0.1667, 0.3201], ["H", 0.8333, 0.5, 0.3201], ["H", 0.0, 0.8333, 0.3201], ["H", 0.0, 0.3333, 0.3201], ["Si", 0.999, 0.5034, 0.0042], ["Si", 0.1645, 0.8357, 0.9999], ["Si", 0.0015, 0.0031, 0.9986], ["Si", 0.1727, 0.3371, 0.9966], ["Si", 0.327, 0.6677, 0.9986], ["Si", 0.3387, 0.1676, 0.999], ["Si", 0.5071, 0.4986, 0.9989], ["Si", 0.655, 0.8237, 0.0014], ["Si", 0.4967, 0.9957, 0.0005], ["Si", 0.675, 0.3361, 0.9963], ["Si", 0.8364, 0.6776, 0.0006], ["Si", 0.8261, 0.1583, 0.9994], ["C", 0.1661, 0.6693, 0.0136], ["C", 0.3324, 0.9998, 0.0129], ["C", 0.1695, 0.1698, 0.0115], ["C", 0.3367, 0.5033, 0.0109], ["C", 0.493, 0.8295, 0.0137], ["C", 0.5052, 0.3325, 0.0119], ["C", 0.6658, 0.665, 0.0139], ["C", 0.8297, 0.9948, 0.0122], ["C", 0.6655, 0.166, 0.0123], ["C", 0.8325, 0.505, 0.0128], ["C", 0.0029, 0.8398, 0.0134], ["C", 0.9986, 0.331, 0.0111], ["Si", 0.167, 0.6674, 0.0521], ["Si", 0.3331, 0.0004, 0.0514], ["Si", 0.1676, 0.1675, 0.0506], ["Si", 0.3343, 0.5005, 0.0505], ["Si", 0.4984, 0.8323, 0.0518], ["Si", 0.5012, 0.333, 0.0508], ["Si", 0.6662, 0.666, 0.0519], ["Si", 0.8327, 0.999, 0.0512], ["Si", 0.6662, 0.1669, 0.051], ["Si", 0.8325, 0.5005, 0.0516], ["Si", 0.0007, 0.8352, 0.0516], ["Si", 0.9999, 0.3327, 0.0511], ["C", 0.1667, 0.5, 0.0643], ["C", 0.3333, 0.8333, 0.0643], ["C", 0.1667, 1.0, 0.0643], ["C", 0.3333, 0.3333, 0.0643], ["C", 0.5, 0.6667, 0.0643], ["C", 0.5, 0.1667, 0.0643], ["C", 0.6667, 0.5, 0.0643], ["C", 0.8333, 0.8333, 0.0643], ["C", 0.6667, 1.0, 0.0643], ["C", 0.8333, 0.3333, 0.0643], ["C", 0.0, 0.6667, 0.0643], ["C", 0.0, 0.1667, 0.0643], ["Si", 0.1667, 0.5, 0.1031], ["Si", 0.3333, 0.8333, 0.1031], ["Si", 0.1667, 1.0, 0.1031], ["Si", 0.3333, 0.3333, 0.1031], ["Si", 0.5, 0.6667, 0.1031], ["Si", 0.5, 0.1667, 0.1031], ["Si", 0.6667, 0.5, 0.1031], ["Si", 0.8333, 0.8333, 0.1031], ["Si", 0.6667, 1.0, 0.1031], ["Si", 0.8333, 0.3333, 0.1031], ["Si", 0.0, 0.6667, 0.1031], ["Si", 0.0, 0.1667, 0.1031], ["C", 0.1667, 0.6667, 0.116], ["C", 0.3333, 0.0, 0.116], ["C", 0.1667, 0.1667, 0.116], ["C", 0.3333, 0.5, 0.116], ["C", 0.5, 0.8333, 0.116], ["C", 0.5, 0.3333, 0.116], ["C", 0.6667, 0.6667, 0.116], ["C", 0.8333, 0.0, 0.116], ["C", 0.6667, 0.1667, 0.116], ["C", 0.8333, 0.5, 0.116], ["C", 0.0, 0.8333, 0.116], ["C", 0.0, 0.3333, 0.116], ["Si", 0.1667, 0.6667, 0.1547], ["Si", 0.3333, 0.0, 0.1547], ["Si", 0.1667, 0.1667, 0.1547], ["Si", 0.3333, 0.5, 0.1547], ["Si", 0.5, 0.8333, 0.1547], ["Si", 0.5, 0.3333, 0.1547], ["Si", 0.6667, 0.6667, 0.1547], ["Si", 0.8333, 0.0, 0.1547], ["Si", 0.6667, 0.1667, 0.1547], ["Si", 0.8333, 0.5, 0.1547], ["Si", 0.0, 0.8333, 0.1547], ["Si", 0.0, 0.3333, 0.1547], ["C", 1.0, 0.5, 0.1674], ["C", 0.1667, 0.8333, 0.1674], ["C", 0.0, 0.0, 0.1674], ["C", 0.1667, 0.3333, 0.1674], ["C", 0.3333, 0.6667, 0.1674], ["C", 0.3333, 0.1667, 0.1674], ["C", 0.5, 0.5, 0.1674], ["C", 0.6667, 0.8333, 0.1674], ["C", 0.5, 1.0, 0.1674], ["C", 0.6667, 0.3333, 0.1674], ["C", 0.8333, 0.6667, 0.1674], ["C", 0.8333, 0.1667, 0.1674], ["Si", 1.0, 0.5, 0.2062], ["Si", 0.1667, 0.8333, 0.2062], ["Si", 0.0, 0.0, 0.2062], ["Si", 0.1667, 0.3333, 0.2062], ["Si", 0.3333, 0.6667, 0.2062], ["Si", 0.3333, 0.1667, 0.2062], ["Si", 0.5, 0.5, 0.2062], ["Si", 0.6667, 0.8333, 0.2062], ["Si", 0.5, 1.0, 0.2062], ["Si", 0.6667, 0.3333, 0.2062], ["Si", 0.8333, 0.6667, 0.2062], ["Si", 0.8333, 0.1667, 0.2062], ["C", 0.1667, 0.6667, 0.2191], ["C", 0.3333, 0.0, 0.2191], ["C", 0.1667, 0.1667, 0.2191], ["C", 0.3333, 0.5, 0.2191], ["C", 0.5, 0.8333, 0.2191], ["C", 0.5, 0.3333, 0.2191], ["C", 0.6667, 0.6667, 0.2191], ["C", 0.8333, 0.0, 0.2191], ["C", 0.6667, 0.1667, 0.2191], ["C", 0.8333, 0.5, 0.2191], ["C", 0.0, 0.8333, 0.2191], ["C", 0.0, 0.3333, 0.2191], ["H", 0.1667, 0.6667, 0.241], ["H", 0.3333, 0.0, 0.241], ["H", 0.1667, 0.1667, 0.241], ["H", 0.3333, 0.5, 0.241], ["H", 0.5, 0.8333, 0.241], ["H", 0.5, 0.3333, 0.241], ["H", 0.6667, 0.6667, 0.241], ["H", 0.8333, 0.0, 0.241], ["H", 0.6667, 0.1667, 0.241], ["H", 0.8333, 0.5, 0.241], ["H", 0.0, 0.8333, 0.241], ["H", 0.0, 0.3333, 0.241], ["La", 0.0914, 0.7625, 0.6893], ["N", 0.6205, 0.6995, 0.6626], ["La", 0.6583, 0.8603, 0.8078], ["N", 0.2949, 0.8821, 0.8505], ["O", 0.0691, 0.549, 0.7809], ["O", 0.8201, 0.1457, 0.9659], ["La", 0.5353, 0.1043, 0.6882], ["O", 0.3005, 0.6683, 0.9649], ["N", 0.133, 0.569, 0.7087], ["O", 0.796, 0.3131, 0.8441], ["La", 0.4456, 0.4415, 0.7997], ["La", 0.964, 0.563, 0.8715], ["N", 0.9572, 0.9561, 0.6576], ["N", 0.1766, 0.3462, 0.9616], ["Hf", 0.1863, 0.9449, 0.8756], ["La", 0.0212, 0.17, 0.6286], ["N", 0.1342, 0.8083, 0.6004], ["O", 0.1317, 0.5206, 0.8429], ["N", 0.7275, 0.32, 0.7157], ["La", 0.5441, 0.1262, 0.8247], ["N", 0.6036, 0.9137, 0.8533], ["La", 0.1847, 0.3728, 0.8715], ["O", 0.9947, 0.1999, 0.8445], ["La", 0.7079, 0.5116, 0.6815], ["O", 0.4099, 0.2342, 0.8246], ["O", 0.5022, 0.0058, 0.5967], ["Hf", 0.7881, 0.8569, 0.6852], ["O", 0.0019, 0.0112, 0.965], ["La", 0.5975, 0.6781, 0.7414], ["N", 0.0197, 0.5868, 0.9192], ["La", 0.6594, 0.0938, 0.7547], ["N", 0.4284, 0.6476, 0.7831], ["O", 0.3473, 0.7161, 0.9058], ["O", 0.843, 0.705, 0.9682], ["N", 0.2496, 0.3721, 0.6596], ["O", 0.9388, 0.3224, 0.6475], ["N", 0.7233, 0.9566, 0.7175], ["La", 0.9395, 0.021, 0.7438], ["O", 0.6313, 0.0048, 0.9114], ["O", 0.953, 0.4661, 0.5931], ["La", 0.7873, 0.1408, 0.8738], ["O", 0.6745, 0.7207, 0.9135], ["O", 0.3323, 0.6725, 0.5966], ["O", 0.5165, 0.5349, 0.8451], ["O", 0.1778, 0.2971, 0.7942], ["O", 0.0036, 0.9993, 0.5949], ["La", 0.7578, 0.5542, 0.9343], ["N", 0.8383, 0.733, 0.7115], ["O", 0.5383, 0.1343, 0.8771], ["N", 0.8284, 0.0663, 0.7807], ["O", 0.8364, 0.1569, 0.5952], ["La", 0.7805, 0.94, 0.9386], ["La", 0.7291, 0.2583, 0.6226], ["La", 0.2045, 0.4675, 0.7497], ["La", 0.7253, 0.7271, 0.8666], ["O", 0.4878, 0.9779, 0.9675], ["O", 0.8627, 0.8746, 0.8277], ["O", 0.7394, 0.2961, 0.7823], ["Hf", 0.4476, 0.8991, 0.8812], ["La", 0.1121, 0.5736, 0.6268], ["La", 0.8897, 0.7746, 0.621], ["La", 0.0838, 0.0821, 0.8211], ["La", 0.3552, 0.602, 0.6818], ["La", 0.4321, 0.5909, 0.9356], ["La", 0.2611, 0.2403, 0.6965], ["La", 0.53, 0.1336, 0.9358], ["O", 0.2912, 0.7723, 0.6537], ["O", 0.7003, 0.8342, 0.5942], ["O", 0.662, 0.552, 0.7713], ["O", 0.0056, 0.2582, 0.9047], ["La", 0.9523, 0.3268, 0.8073], ["N", 0.4001, 0.4896, 0.7198], ["N", 0.075, 0.2368, 0.7231], ["O", 0.3497, 0.1651, 0.9654], ["O", 0.6226, 0.7994, 0.9685], ["O", 0.2032, 0.1395, 0.8678], ["O", 0.1818, 0.3408, 0.5957], ["O", 0.4971, 0.9593, 0.7917], ["La", 0.4922, 0.3322, 0.8707], ["O", 0.1582, 0.8267, 0.967], ["N", 0.7054, 0.3461, 0.9617], ["O", 0.2914, 0.0202, 0.6888], ["La", 0.8287, 0.4975, 0.7543], ["O", 0.5152, 0.5413, 0.5929], ["La", 0.2746, 0.7127, 0.809], ["La", 0.313, 0.9796, 0.6271], ["La", 0.4189, 0.3783, 0.6246], ["O", 0.3601, 0.3808, 0.9052], ["O", 0.5375, 0.2861, 0.6578], ["La", 0.9523, 0.3346, 0.6949], ["O", 0.7278, 0.5089, 0.8835], ["O", 0.5934, 0.038, 0.6497], ["O", 0.5281, 0.4996, 0.9658], ["O", 0.9802, 0.7888, 0.8738], ["O", 0.6462, 0.3625, 0.5937], ["N", 0.2844, 0.9433, 0.9107], ["Hf", 0.2105, 0.7541, 0.9337], ["La", 0.541, 0.8232, 0.6254], ["N", 0.9226, 0.6147, 0.6554], ["La", 0.9791, 0.3723, 0.9456], ["La", 0.1929, 0.1765, 0.9354], ["O", 0.3319, 0.1673, 0.5963]]}, "structure_after_r2scan": {"lattice_angstrom": [[9.228, 5.328, 0.0], [-9.228, 5.328, 0.0], [0.0, 0.0, 48.843]], "sites_fractional": [["Si", 0.9929, 0.4931, 0.5607], ["Si", 0.1596, 0.825, 0.565], ["Si", 0.001, 0.0037, 0.5615], ["Si", 0.1709, 0.3366, 0.562], ["Si", 0.3321, 0.6667, 0.5629], ["Si", 0.3302, 0.165, 0.5623], ["Si", 0.5, 0.5065, 0.5604], ["Si", 0.6755, 0.8367, 0.5609], ["Si", 0.5008, 0.0011, 0.5626], ["Si", 0.6592, 0.3385, 0.5613], ["Si", 0.8325, 0.6663, 0.5524], ["Si", 0.8366, 0.166, 0.5616], ["C", 0.1631, 0.6636, 0.5495], ["C", 0.3301, 0.9963, 0.5502], ["C", 0.1672, 0.1676, 0.5486], ["C", 0.3335, 0.5035, 0.5482], ["C", 0.5028, 0.8342, 0.5498], ["C", 0.494, 0.3343, 0.5482], ["C", 0.6672, 0.6683, 0.5467], ["C", 0.8358, 0.0018, 0.5475], ["C", 0.6674, 0.1706, 0.5498], ["C", 0.8299, 0.4984, 0.5471], ["C", 0.0005, 0.8347, 0.5487], ["C", 0.0013, 0.3322, 0.5482], ["Si", 0.1668, 0.6663, 0.5105], ["Si", 0.3326, 0.9987, 0.5108], ["Si", 0.1668, 0.1673, 0.51], ["Si", 0.3325, 0.5002, 0.5098], ["Si", 0.5004, 0.8337, 0.5104], ["Si", 0.4978, 0.3326, 0.5098], ["Si", 0.6659, 0.6668, 0.5082], ["Si", 0.834, 0.001, 0.5095], ["Si", 0.6664, 0.1671, 0.5104], ["Si", 0.8326, 0.4988, 0.5084], ["Si", 0.0012, 0.8344, 0.5091], ["Si", 0.001, 0.3329, 0.5098], ["C", 0.1667, 0.5, 0.4967], ["C", 0.3333, 0.8333, 0.4967], ["C", 0.1667, 1.0, 0.4967], ["C", 0.3333, 0.3333, 0.4967], ["C", 0.5, 0.6667, 0.4967], ["C", 0.5, 0.1667, 0.4967], ["C", 0.6667, 0.5, 0.4967], ["C", 0.8333, 0.8333, 0.4967], ["C", 0.6667, 1.0, 0.4967], ["C", 0.8333, 0.3333, 0.4967], ["C", 0.0, 0.6667, 0.4967], ["C", 0.0, 0.1667, 0.4967], ["Si", 0.1667, 0.5, 0.458], ["Si", 0.3333, 0.8333, 0.458], ["Si", 0.1667, 1.0, 0.458], ["Si", 0.3333, 0.3333, 0.458], ["Si", 0.5, 0.6667, 0.458], ["Si", 0.5, 0.1667, 0.458], ["Si", 0.6667, 0.5, 0.458], ["Si", 0.8333, 0.8333, 0.458], ["Si", 0.6667, 1.0, 0.458], ["Si", 0.8333, 0.3333, 0.458], ["Si", 0.0, 0.6667, 0.458], ["Si", 0.0, 0.1667, 0.458], ["C", 0.1667, 0.6667, 0.4451], ["C", 0.3333, 0.0, 0.4451], ["C", 0.1667, 0.1667, 0.4451], ["C", 0.3333, 0.5, 0.4451], ["C", 0.5, 0.8333, 0.4451], ["C", 0.5, 0.3333, 0.4451], ["C", 0.6667, 0.6667, 0.4451], ["C", 0.8333, 0.0, 0.4451], ["C", 0.6667, 0.1667, 0.4451], ["C", 0.8333, 0.5, 0.4451], ["C", 0.0, 0.8333, 0.4451], ["C", 0.0, 0.3333, 0.4451], ["Si", 0.1667, 0.6667, 0.4064], ["Si", 0.3333, 0.0, 0.4064], ["Si", 0.1667, 0.1667, 0.4064], ["Si", 0.3333, 0.5, 0.4064], ["Si", 0.5, 0.8333, 0.4064], ["Si", 0.5, 0.3333, 0.4064], ["Si", 0.6667, 0.6667, 0.4064], ["Si", 0.8333, 0.0, 0.4064], ["Si", 0.6667, 0.1667, 0.4064], ["Si", 0.8333, 0.5, 0.4064], ["Si", 0.0, 0.8333, 0.4064], ["Si", 0.0, 0.3333, 0.4064], ["C", 1.0, 0.5, 0.3936], ["C", 0.1667, 0.8333, 0.3936], ["C", 0.0, 0.0, 0.3936], ["C", 0.1667, 0.3333, 0.3936], ["C", 0.3333, 0.6667, 0.3936], ["C", 0.3333, 0.1667, 0.3936], ["C", 0.5, 0.5, 0.3936], ["C", 0.6667, 0.8333, 0.3936], ["C", 0.5, 1.0, 0.3936], ["C", 0.6667, 0.3333, 0.3936], ["C", 0.8333, 0.6667, 0.3936], ["C", 0.8333, 0.1667, 0.3936], ["Si", 1.0, 0.5, 0.3549], ["Si", 0.1667, 0.8333, 0.3549], ["Si", 0.0, 0.0, 0.3549], ["Si", 0.1667, 0.3333, 0.3549], ["Si", 0.3333, 0.6667, 0.3549], ["Si", 0.3333, 0.1667, 0.3549], ["Si", 0.5, 0.5, 0.3549], ["Si", 0.6667, 0.8333, 0.3549], ["Si", 0.5, 1.0, 0.3549], ["Si", 0.6667, 0.3333, 0.3549], ["Si", 0.8333, 0.6667, 0.3549], ["Si", 0.8333, 0.1667, 0.3549], ["C", 0.1667, 0.6667, 0.342], ["C", 0.3333, 0.0, 0.342], ["C", 0.1667, 0.1667, 0.342], ["C", 0.3333, 0.5, 0.342], ["C", 0.5, 0.8333, 0.342], ["C", 0.5, 0.3333, 0.342], ["C", 0.6667, 0.6667, 0.342], ["C", 0.8333, 0.0, 0.342], ["C", 0.6667, 0.1667, 0.342], ["C", 0.8333, 0.5, 0.342], ["C", 0.0, 0.8333, 0.342], ["C", 0.0, 0.3333, 0.342], ["H", 0.1667, 0.6667, 0.3201], ["H", 0.3333, 0.0, 0.3201], ["H", 0.1667, 0.1667, 0.3201], ["H", 0.3333, 0.5, 0.3201], ["H", 0.5, 0.8333, 0.3201], ["H", 0.5, 0.3333, 0.3201], ["H", 0.6667, 0.6667, 0.3201], ["H", 0.8333, 0.0, 0.3201], ["H", 0.6667, 0.1667, 0.3201], ["H", 0.8333, 0.5, 0.3201], ["H", 0.0, 0.8333, 0.3201], ["H", 0.0, 0.3333, 0.3201], ["Si", 0.9983, 0.501, 0.008], ["Si", 0.1642, 0.8338, 0.0], ["Si", 0.0026, 0.0016, 0.9989], ["Si", 0.1763, 0.3357, 0.9966], ["Si", 0.3288, 0.6649, 0.999], ["Si", 0.3399, 0.166, 0.9994], ["Si", 0.5083, 0.4975, 0.9993], ["Si", 0.6559, 0.8231, 0.0011], ["Si", 0.4953, 0.9931, 0.0006], ["Si", 0.674, 0.3338, 0.9963], ["Si", 0.8365, 0.6775, 0.0005], ["Si", 0.8242, 0.1558, 0.999], ["C", 0.1664, 0.667, 0.0135], ["C", 0.3318, 0.9976, 0.0131], ["C", 0.1704, 0.1684, 0.0116], ["C", 0.3377, 0.5015, 0.0112], ["C", 0.4939, 0.8283, 0.0137], ["C", 0.5056, 0.3315, 0.0122], ["C", 0.6666, 0.6647, 0.014], ["C", 0.8305, 0.9945, 0.012], ["C", 0.6649, 0.1642, 0.0121], ["C", 0.8327, 0.5037, 0.0125], ["C", 0.003, 0.838, 0.0135], ["C", 0.9992, 0.3305, 0.0103], ["Si", 0.1676, 0.6678, 0.0524], ["Si", 0.3328, 0.0, 0.0514], ["Si", 0.1681, 0.1673, 0.0506], ["Si", 0.3349, 0.5002, 0.0505], ["Si", 0.4987, 0.8319, 0.0517], ["Si", 0.5012, 0.3325, 0.0508], ["Si", 0.6664, 0.6663, 0.0518], ["Si", 0.8322, 0.9983, 0.051], ["Si", 0.6655, 0.166, 0.0509], ["Si", 0.8319, 0.5005, 0.052], ["Si", 0.0008, 0.8352, 0.0516], ["Si", 0.0, 0.3321, 0.0515], ["C", 0.1667, 0.5, 0.0643], ["C", 0.3333, 0.8333, 0.0643], ["C", 0.1667, 1.0, 0.0643], ["C", 0.3333, 0.3333, 0.0643], ["C", 0.5, 0.6667, 0.0643], ["C", 0.5, 0.1667, 0.0643], ["C", 0.6667, 0.5, 0.0643], ["C", 0.8333, 0.8333, 0.0643], ["C", 0.6667, 1.0, 0.0643], ["C", 0.8333, 0.3333, 0.0643], ["C", 0.0, 0.6667, 0.0643], ["C", 0.0, 0.1667, 0.0643], ["Si", 0.1667, 0.5, 0.1031], ["Si", 0.3333, 0.8333, 0.1031], ["Si", 0.1667, 1.0, 0.1031], ["Si", 0.3333, 0.3333, 0.1031], ["Si", 0.5, 0.6667, 0.1031], ["Si", 0.5, 0.1667, 0.1031], ["Si", 0.6667, 0.5, 0.1031], ["Si", 0.8333, 0.8333, 0.1031], ["Si", 0.6667, 1.0, 0.1031], ["Si", 0.8333, 0.3333, 0.1031], ["Si", 0.0, 0.6667, 0.1031], ["Si", 0.0, 0.1667, 0.1031], ["C", 0.1667, 0.6667, 0.116], ["C", 0.3333, 0.0, 0.116], ["C", 0.1667, 0.1667, 0.116], ["C", 0.3333, 0.5, 0.116], ["C", 0.5, 0.8333, 0.116], ["C", 0.5, 0.3333, 0.116], ["C", 0.6667, 0.6667, 0.116], ["C", 0.8333, 0.0, 0.116], ["C", 0.6667, 0.1667, 0.116], ["C", 0.8333, 0.5, 0.116], ["C", 0.0, 0.8333, 0.116], ["C", 0.0, 0.3333, 0.116], ["Si", 0.1667, 0.6667, 0.1547], ["Si", 0.3333, 0.0, 0.1547], ["Si", 0.1667, 0.1667, 0.1547], ["Si", 0.3333, 0.5, 0.1547], ["Si", 0.5, 0.8333, 0.1547], ["Si", 0.5, 0.3333, 0.1547], ["Si", 0.6667, 0.6667, 0.1547], ["Si", 0.8333, 0.0, 0.1547], ["Si", 0.6667, 0.1667, 0.1547], ["Si", 0.8333, 0.5, 0.1547], ["Si", 0.0, 0.8333, 0.1547], ["Si", 0.0, 0.3333, 0.1547], ["C", 1.0, 0.5, 0.1674], ["C", 0.1667, 0.8333, 0.1674], ["C", 0.0, 0.0, 0.1674], ["C", 0.1667, 0.3333, 0.1674], ["C", 0.3333, 0.6667, 0.1674], ["C", 0.3333, 0.1667, 0.1674], ["C", 0.5, 0.5, 0.1674], ["C", 0.6667, 0.8333, 0.1674], ["C", 0.5, 1.0, 0.1674], ["C", 0.6667, 0.3333, 0.1674], ["C", 0.8333, 0.6667, 0.1674], ["C", 0.8333, 0.1667, 0.1674], ["Si", 1.0, 0.5, 0.2062], ["Si", 0.1667, 0.8333, 0.2062], ["Si", 0.0, 0.0, 0.2062], ["Si", 0.1667, 0.3333, 0.2062], ["Si", 0.3333, 0.6667, 0.2062], ["Si", 0.3333, 0.1667, 0.2062], ["Si", 0.5, 0.5, 0.2062], ["Si", 0.6667, 0.8333, 0.2062], ["Si", 0.5, 1.0, 0.2062], ["Si", 0.6667, 0.3333, 0.2062], ["Si", 0.8333, 0.6667, 0.2062], ["Si", 0.8333, 0.1667, 0.2062], ["C", 0.1667, 0.6667, 0.2191], ["C", 0.3333, 0.0, 0.2191], ["C", 0.1667, 0.1667, 0.2191], ["C", 0.3333, 0.5, 0.2191], ["C", 0.5, 0.8333, 0.2191], ["C", 0.5, 0.3333, 0.2191], ["C", 0.6667, 0.6667, 0.2191], ["C", 0.8333, 0.0, 0.2191], ["C", 0.6667, 0.1667, 0.2191], ["C", 0.8333, 0.5, 0.2191], ["C", 0.0, 0.8333, 0.2191], ["C", 0.0, 0.3333, 0.2191], ["H", 0.1667, 0.6667, 0.241], ["H", 0.3333, 0.0, 0.241], ["H", 0.1667, 0.1667, 0.241], ["H", 0.3333, 0.5, 0.241], ["H", 0.5, 0.8333, 0.241], ["H", 0.5, 0.3333, 0.241], ["H", 0.6667, 0.6667, 0.241], ["H", 0.8333, 0.0, 0.241], ["H", 0.6667, 0.1667, 0.241], ["H", 0.8333, 0.5, 0.241], ["H", 0.0, 0.8333, 0.241], ["H", 0.0, 0.3333, 0.241], ["La", 0.1039, 0.7596, 0.6903], ["N", 0.6324, 0.6928, 0.6612], ["La", 0.665, 0.8533, 0.8073], ["N", 0.291, 0.8616, 0.852], ["O", 0.0692, 0.5395, 0.7814], ["O", 0.8187, 0.1437, 0.9655], ["La", 0.5465, 0.0952, 0.6874], ["O", 0.2998, 0.6608, 0.9653], ["N", 0.1394, 0.5587, 0.7078], ["O", 0.8095, 0.3117, 0.8443], ["La", 0.4468, 0.4325, 0.8003], ["La", 0.9773, 0.5646, 0.871], ["N", 0.9576, 0.9536, 0.6566], ["N", 0.1819, 0.3437, 0.9617], ["Hf", 0.1936, 0.9399, 0.8765], ["La", 0.0353, 0.177, 0.6284], ["N", 0.1352, 0.8081, 0.5999], ["O", 0.1414, 0.5097, 0.8429], ["N", 0.7362, 0.3127, 0.7171], ["La", 0.5592, 0.1278, 0.8231], ["N", 0.6115, 0.9038, 0.8531], ["La", 0.1904, 0.362, 0.8717], ["O", 0.9978, 0.1855, 0.8453], ["La", 0.7218, 0.5112, 0.6816], ["O", 0.4153, 0.2242, 0.8243], ["O", 0.5049, 0.0034, 0.5965], ["Hf", 0.792, 0.8541, 0.6846], ["O", 0.0058, 0.0105, 0.9652], ["La", 0.6019, 0.6703, 0.7418], ["N", 0.0304, 0.5828, 0.9193], ["La", 0.6557, 0.0824, 0.7542], ["N", 0.4325, 0.6377, 0.7828], ["O", 0.3598, 0.7198, 0.9072], ["O", 0.8436, 0.7052, 0.968], ["N", 0.2661, 0.3585, 0.6598], ["O", 0.9444, 0.3212, 0.6479], ["N", 0.7322, 0.9598, 0.7165], ["La", 0.9417, 0.014, 0.7434], ["O", 0.638, 0.0029, 0.9114], ["O", 0.9535, 0.4668, 0.5929], ["La", 0.7939, 0.1364, 0.874], ["O", 0.6829, 0.7178, 0.9133], ["O", 0.3314, 0.672, 0.5964], ["O", 0.5176, 0.5217, 0.8454], ["O", 0.1791, 0.2814, 0.7953], ["O", 0.0046, 0.0, 0.5947], ["La", 0.7692, 0.5536, 0.9342], ["N", 0.8427, 0.7335, 0.7115], ["O", 0.5435, 0.1243, 0.8757], ["N", 0.8244, 0.0565, 0.7797], ["O", 0.8434, 0.1568, 0.5948], ["La", 0.7879, 0.9362, 0.9387], ["La", 0.7324, 0.2491, 0.6222], ["La", 0.2084, 0.4631, 0.749], ["La", 0.7305, 0.7188, 0.8664], ["O", 0.4824, 0.972, 0.9676], ["O", 0.8673, 0.8573, 0.8256], ["O", 0.7342, 0.2818, 0.7837], ["Hf", 0.458, 0.8936, 0.8807], ["La", 0.1082, 0.574, 0.6272], ["La", 0.892, 0.7808, 0.622], ["La", 0.0912, 0.0702, 0.8217], ["La", 0.3577, 0.5887, 0.681], ["La", 0.4388, 0.5886, 0.9359], ["La", 0.2746, 0.2346, 0.698], ["La", 0.5377, 0.1296, 0.9363], ["O", 0.297, 0.7709, 0.6537], ["O", 0.7026, 0.8326, 0.5937], ["O", 0.6608, 0.5404, 0.7711], ["O", 0.0076, 0.2441, 0.9063], ["La", 0.9612, 0.3177, 0.8077], ["N", 0.4078, 0.4878, 0.7195], ["N", 0.0856, 0.2317, 0.7239], ["O", 0.3543, 0.1631, 0.9659], ["O", 0.6245, 0.7995, 0.9682], ["O", 0.2134, 0.1353, 0.8681], ["O", 0.1849, 0.3426, 0.5952], ["O", 0.491, 0.9484, 0.7919], ["La", 0.4973, 0.3235, 0.8707], ["O", 0.1564, 0.8187, 0.9672], ["N", 0.7092, 0.347, 0.9618], ["O", 0.3027, 0.0158, 0.692], ["La", 0.8283, 0.483, 0.7559], ["O", 0.5185, 0.5407, 0.593], ["La", 0.28, 0.7058, 0.8094], ["La", 0.3137, 0.9729, 0.626], ["La", 0.4377, 0.3741, 0.6244], ["O", 0.3671, 0.3765, 0.9056], ["O", 0.5572, 0.2812, 0.6571], ["La", 0.9538, 0.32, 0.6956], ["O", 0.7359, 0.502, 0.8835], ["O", 0.6108, 0.0296, 0.6495], ["O", 0.53, 0.4975, 0.9663], ["O", 0.9854, 0.7901, 0.8751], ["O", 0.6483, 0.3599, 0.5941], ["N", 0.29, 0.9461, 0.9119], ["Hf", 0.2195, 0.7543, 0.9342], ["La", 0.5414, 0.813, 0.6249], ["N", 0.9349, 0.6227, 0.6554], ["La", 0.9888, 0.3666, 0.945], ["La", 0.1997, 0.1714, 0.9357], ["O", 0.3312, 0.1645, 0.5963]]}, "definitions": "The barrier for holes is the channel's valence edge less the insulator's, and that for electrons is the insulator's conduction edge less the channel's. By our own rule, the glass's valence edge passes over one filled level for every 20 anions, which in oxides usually puts it 0.2 to 0.7 eV under the highest, and with nitrogen can put it further. Its conduction edge passes over up to as many empty levels that are spread over fewer than ten atoms.", "run_times": ["r²SCAN and HSE06 on the channel's crystal (8 atoms): 8 s on 16 vCPUs (Intel Xeon).", "melt, quench and vibrations of the glass with PET-MAD, 6 runs (94 atoms): 1,644 to 1,760 s each on 4 vCPUs (AMD EPYC).", "r²SCAN relaxation of the glass in the DFT code, 6 runs (94 atoms): 402 to 1,306 s each on 16 vCPUs (AMD EPYC, Intel Xeon).", "levels of the glass in the DFT code, once with HSE06 and twice with dielectric-dependent PBE0, 6 runs (94 atoms): 404 to 981 s each on 16 vCPUs (AMD EPYC, Intel Xeon).", "melt and quench of the insulator on the channel with PET-MAD, 10 runs (270 atoms): 1,060 to 19,045 s each on 16 vCPUs (AMD EPYC).", "r²SCAN relaxation of the stack in the DFT code, 10 runs (366 atoms): 246 to 635 s each on 16 vCPUs (AMD EPYC, Intel Xeon)."]}